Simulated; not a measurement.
{"formula": "Li7Ge2", "space_group": "Cmmm", "property": "surface energy and work function", "of": {"face": "(1 1 0)", "termination": "half a plane of Li, with Li at 0.17 Å and Ge at 1.16 Å beneath it as cut"}, "method": {"name": "r²SCAN on a slab", "program": "dft"}, "notes": ["The cut leaves half of one plane on each side, and a face that ends in a whole plane can have very different values.", "The slab is bare and stoichiometric. A learned potential (PET-OMat) chose its cut and starting positions, from which r²SCAN relaxed it, with its middle held.", "The remaining notes are on the crystal's structure and ground state.", "A real form can lie above another if it is made at high pressure or temperature. DFT can also misrank two forms, as r²SCAN puts rutile above anatase, and hcp Co above bcc."], "caution": "Some of these results are doubtful; see the notes after them.", "values": {"surface_energy_J_per_m2": null, "work_function_eV": null}, "structure": {"cell": {"a": 9.16, "b": 13.179, "c": 4.477}, "sites": [["Li", "2a", 0, 0, 0], ["Li", "2c", 0.5, 0, 0.5], ["Li", "4g", 0.3399, 0, 0], ["Li", "4j", 0, 0.1722, 0.5], ["Li", "8p", 0.1831, 0.161, 0], ["Li", "8q", 0.1574, 0.3423, 0.5], ["Ge", "4h", 0.154, 0, 0.5], ["Ge", "4i", 0, 0.3204, 0]], "relaxed_in": "r²SCAN", "starting_structure": "a calculated one from the Materials Project", "slab": {"atoms": 72, "thickness_A": 15.0, "surface_cell": {"a": 8.02, "b": 8.95, "gamma": 90.0}}}, "ground_state": {"method": "r²SCAN", "program": "dft", "energy_above_hull_meV_per_atom": 19, "magnetic_order": "none"}, "notes_on_the_results": {"notes": ["More than 3.5 Å below the face, neighbouring atoms move 0.9 Å against each other as the slab relaxes, so it may no longer be a piece of this crystal. So its figures are unreliable, and none is given as a value.", "The cut breaks 22.3 Li–Li (2.65 to 2.97 Å), 16.7 Li–Ge (2.65 to 2.69 Å) and 2.8 Ge–Ge (2.82 Å) bonds per nm², besides 13.9 Li–Li (3.11 to 3.19 Å) contacts, for the two new faces together.", "The remaining notes are on the crystal's structure and ground state.", "Another structure of this formula, one built by analogy with a form of Li₇Pb₂, in space group P-3m1, lies 9 meV per atom below the crystal."], "on_the_method": {"known_error": "None applies, since it gives no value."}}, "run_times": {"this_property": ["The learned potential PET-OMat, first guess at the structure, which DFT may not use (18 atoms): 11 s on 4 vCPUs (AMD EPYC).", "The learned potential PET-OMat, screening and relaxations of candidate slabs, 4 runs: from 2.4 min (at most 112 atoms, 1 face) to 8.7 min (at most 112 atoms, 13 faces) on 16 vCPUs (AMD EPYC), summing to 18 min.", "r²SCAN relaxation in a fixed cell, 5 runs (cell with vacuum): from 26 s (54 atoms, 27 k-points, 4 steps) to 84 s (72 atoms, 25 k-points, 9 steps) on 16 vCPUs, summing to 3.8 min.", "r²SCAN single point, 9 runs: from 12 s (18 atoms, 819 k-points) to 52 s (72 atoms, 49 k-points, cell with vacuum) on 16 vCPUs, summing to 4.8 min.", "Together these used 7.2 vCPU-hours.", "These runs were for 5 cuts of its faces together."]}}